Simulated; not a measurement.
{"formula": "ScPd", "space_group": "Pm-3m", "property": "relaxed structure and ground state", "method": {"name": "BLYP", "program": "dft", "in_general": "The crystal is relaxed with density functional theory in a plane-wave PAW code, using BLYP, a GGA functional, with spin. DFT starts from a learned potential's guess (PET-MAD or PET-OMat) where that lies near the starting structure, and from the starting structure too where the guess goes far. A few collinear magnetic orders are tried wherever a moment survives, and the relaxation keeps the starting symmetry unless such an order lowers it. All this is at 0 K, for perfectly ordered crystals, without zero-point energy, spin–orbit coupling, a Hubbard U or long-range dispersion forces."}, "values": {"volume_Å3_per_atom": 18.9, "density_g_per_cm3": 6.65, "formation_energy_eV_per_atom": -0.967, "band_gap_eV": 0.0, "magnetic_order": "none"}, "structure": {"cell": {"a": 3.356}, "sites": [["Sc", "1a", 0, 0, 0], ["Pd", "1b", 0.5, 0.5, 0.5]], "relaxed_in": "BLYP", "starting_structure": "a measured one from the Crystallography Open Database", "before_relaxation": {"space_group": "Pm-3m", "cell": {"a": 3.283}, "sites": [["Sc", "1a", 0, 0, 0], ["Pd", "1b", 0.5, 0.5, 0.5]]}}, "measured": ["Measured at an unlisted temperature: a = 3.283 Å (Transactions of the Metallurgical Society of AIME 224, 1082, 1962; COD 1523179). The relaxed volume is 6.8% larger."], "notes_on_the_results": {"notes": ["Relaxed ScPd: space group Pm-3m, 2 atoms in the primitive cell, 18.90 Å³ per atom, 6.65 g/cm³", "Neighbours: Sc has 8 Pd at 2.91 Å and 6 Sc at 3.36 Å. Pd has 8 Sc at 2.91 Å and 6 Pd at 3.36 Å.", "Formation energy: −0.967 eV per atom, from hcp Sc (space group P6_3/mmc) and fcc Pd (space group Fm-3m, ferromagnetic in BLYP, unlike the real metal).", "Magnetism: no moments. No lower state came from starting with parallel or opposed spins.", "Band gap (BLYP): none, so it is a metal. The density of states at the Fermi level, averaged over about 0.1 eV, is 0.71 per eV per atom."]}, "run_times": {"this_calculation": ["BLYP single point, 13 runs: from 1 s (2 atoms, 256 k-points, spin-polarised) to 13 s (4 atoms, 1,024 k-points, spin-polarised, light settings) on 4 vCPUs (AMD EPYC), summing to 49 s.", "BLYP relaxation, 2 runs (2 atoms): 6 s (2,916 k-points, 6 steps) and 6 s (5,488 k-points, 4 steps) on 4 vCPUs (AMD EPYC).", "BLYP single point with band energies (2 atoms, 1,372 k-points, bands at 204 k-points): 2 s on 4 vCPUs (AMD EPYC).", "Together these used 4.2 vCPU-minutes."]}}